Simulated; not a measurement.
{"formula": "C42H24N4", "space_group": "P-1", "property": "relaxed structure and formation energy", "method": {"name": "r²SCAN+rVV10", "program": "dft", "known_error": "On molecular and organic crystals with hydrogen in our tests, none with a Hubbard U, it put 14 formation energies 0.1 eV per atom below their measured enthalpies, and made volumes 5% too small, on average. Its competing phases and elements may have used any of our builds. Put on one zero, their energies agreed within 0.13 meV per atom in nine of ten, but about one magnetic run in fifty ended in another state."}, "notes": ["The hull is built from a list of measured and predicted phases of these elements, in the same method. Most of those were relaxed by a learned potential and then loosely by DFT, which in a few left the potential's cell as it was.", "The formation energy leaves out zero-point energy, which matters with so much hydrogen.", "The cohesive energy is relative to free atoms, and not to free molecules.", "An organic compound can lie far above the hull and still keep, since its bonds change only over high barriers.", "The groups are judged by their atoms' distances, and leave out bonds to metals.", "A label such as C1 counts that element's sites, in the structure's order.", "The formation energy is relative to graphite, H₂ molecules and N₂ molecules.", "Our list of phases has no other structure of this formula, so none was compared."], "caution": "Some of these results are doubtful; see the notes after them.", "structure": {"cell": {"a": 6.938, "b": 10.853, "c": 11.058, "alpha": 57.24, "beta": 88.97, "gamma": 87.55}, "sites": [["C", "2i", 0.0077, 0.0445, 0.3531], ["C", "2i", 0.0172, 0.0893, 0.2058], ["C", "2i", 0.055, 0.77, 0.9017], ["C", "2i", 0.0734, 0.8566, 0.6109], ["C", "2i", 0.0806, 0.9019, 0.461], ["C", "2i", 0.1001, -0.0069, 0.169], ["C", "2i", 0.1344, 0.6755, 0.8657], ["C", "2i", 0.1442, 0.7189, 0.7219], ["C", "2i", 0.158, 0.8101, 0.4187], ["C", "2i", 0.1676, 0.8548, 0.2746], ["C", "2i", 0.2231, 0.4552, 0.3855], ["C", "2i", 0.2535, 0.428, 0.5204], ["C", "2i", 0.3662, 0.5205, 0.2788], ["C", "2i", 0.4077, 0.009, 0.8305], ["C", "2i", 0.4257, 0.1, 0.5336], ["C", "2i", 0.4315, 0.1411, 0.3937], ["C", "2i", 0.4281, 0.4659, 0.5544], ["C", "2i", 0.4412, 0.2257, 0.101], ["C", "2i", 0.4636, 0.4402, 0.6919], ["C", "2i", 0.487, 0.9146, 0.79], ["C", "2i", 0.4936, 0.9571, 0.6456], ["H", "2i", 0.0452, 0.7377, 1.0132], ["H", "2i", 0.1124, 0.0306, 0.0563], ["H", "2i", 0.0894, 0.4247, 0.3608], ["H", "2i", 0.145, 0.3756, 0.6034], ["H", "2i", 0.1922, 0.5677, 0.9471], ["H", "2i", 0.2147, 0.7015, 0.4984], ["H", "2i", 0.211, 0.6426, 0.6979], ["H", "2i", 0.2326, 0.7811, 0.2464], ["H", "2i", 0.3428, 0.54, 0.1729], ["H", "2i", 0.3682, 0.176, 0.5614], ["H", "2i", 0.3558, 0.3871, 0.775], ["H", "2i", 0.3788, 0.2498, 0.3102], ["N", "2i", 0.3392, 0.0891, 0.8595], ["N", "2i", 0.3777, 0.3418, 0.0173]], "relaxed_in": "r²SCAN+rVV10", "before_relaxation": {"source": "a measured one from the Crystallography Open Database", "space_group": "P-1", "cell": {"a": 7.126, "b": 10.736, "c": 10.971, "alpha": 60.99, "beta": 89.03, "gamma": 86.86}, "sites": [["C", "2i", 0.005, 0.0529, 0.3526], ["C", "2i", 0.0099, 0.1066, 0.2056], ["C", "2i", 0.0647, 0.7543, 0.8847], ["C", "2i", 0.0759, 0.8584, 0.5941], ["C", "2i", 0.0793, 0.9122, 0.4436], ["C", "2i", 0.0899, 0.0199, 0.1519], ["C", "2i", 0.1443, 0.6714, 0.8324], ["C", "2i", 0.1506, 0.7231, 0.6889], ["C", "2i", 0.1523, 0.8301, 0.3852], ["C", "2i", 0.1572, 0.8841, 0.2406], ["C", "2i", 0.2206, 0.4594, 0.3902], ["C", "2i", 0.2613, 0.4291, 0.524], ["C", "2i", 0.3508, 0.5264, 0.2824], ["C", "2i", 0.407, 0.0095, 0.832], ["C", "2i", 0.4233, 0.0964, 0.5418], ["C", "2i", 0.43, 0.1381, 0.4044], ["C", "2i", 0.4355, 0.4658, 0.5549], ["C", "2i", 0.4467, 0.2234, 0.112], ["C", "2i", 0.4823, 0.4374, 0.6912], ["C", "2i", 0.4846, 0.9149, 0.7846], ["C", "2i", 0.4919, 0.9566, 0.6445], ["H", "2i", 0.065, 0.717, 0.99], ["H", "2i", 0.09, 0.054, 0.052], ["H", "2i", 0.09, 0.435, 0.37], ["H", "2i", 0.172, 0.379, 0.603], ["H", "2i", 0.195, 0.578, 0.897], ["H", "2i", 0.2, 0.73, 0.451], ["H", "2i", 0.208, 0.659, 0.652], ["H", "2i", 0.212, 0.824, 0.199], ["H", "2i", 0.323, 0.547, 0.182], ["H", "2i", 0.373, 0.165, 0.572], ["H", "2i", 0.374, 0.386, 0.769], ["H", "2i", 0.384, 0.24, 0.331], ["N", "2i", 0.3431, 0.0889, 0.8659], ["N", "2i", 0.3892, 0.335, 0.0309]]}}, "values": {"formation_energy_eV_per_atom": 0.095, "energy_above_hull_meV_per_atom": 234, "cohesive_energy_eV_per_atom": 5.61, "band_gap_eV": 0.59, "gap_is_direct": false, "least_direct_gap_eV": 0.61, "density_g_per_cm3": 1.39, "volume_Å3_per_atom": 9.99, "magnetic_order": "none", "covalent_groups_of_non_metals_per_formula_unit": {"C20H12": 1, "C10H8": 1, "C12H4N4": 1}, "dimensions_of_bonding": 0, "is_polar": false, "nearest_neighbours_Å": {"C–H": 1.08, "C–N": 1.16, "C–C": 1.36}, "neighbours": {"C1, C2, C4, C5, C17, C20 and C21": "3 C at 1.40 to 1.45 Å", "C3, C6, C7, C8, C9, C10, C11, C12, C13, C15, C16 and C19": "1 H at 1.08 to 1.09 Å and 2 C at 1.36 to 1.43 Å (C–C–C 120 to 122°)", "C14 and C18": "1 N at 1.16 Å and 1 C at 1.41 Å (N–C–C 176 to 178°)", "H1, H2, H3, H4, H5, H6, H7, H8, H9, H10, H11 and H12": "1 C at 1.08 to 1.09 Å", "N1 and N2": "1 C at 1.16 Å"}, "lowest_mixture_of_other_formulas": [{"formula": "C", "share_of_atoms": 0.557}, {"formula": "NH3", "space_group": "P2_13", "share_of_atoms": 0.229, "formation_energy_eV_per_atom": -0.365, "structure_is_from": "the Materials Project"}, {"formula": "CH4", "space_group": "I-43m", "share_of_atoms": 0.214, "formation_energy_eV_per_atom": -0.258, "structure_is_from": "the Materials Project"}], "energy_above_that_mixture_meV_per_atom": 234}, "measured": ["Measured at 100 K: a = 7.126 Å, b = 10.736 Å, c = 10.971 Å, α = 60.99°, β = 89.03° and γ = 86.86° (Dobrowolski et al., CrystEngComm, 2014; COD 7213759). The relaxed volume is 4.5% smaller. In the measured cell, the relaxed fractional coordinates put the farthest atom 0.52 Å from its measured place."], "notes_on_the_results": {"notes": ["DFT reaches this structure both by itself and after a learned potential has taken the relaxation's first steps. No distortion of lower symmetry was looked for, except any that an order of spins or orbitals brings, so the crystal may be unstable against one.", "With a gap as narrow as this crystal's, r²SCAN+rVV10 can put the wrong valley lowest, as it does in Ge.", "The strongest bonds, judged by their lengths, form separate C₂₀H₁₂, C₁₂H₄N₄ and C₁₀H₈ groups, and the shortest contact between those is H–H at 2.34 Å. That joins two of one kind of part, and not parts of different kinds. Between atoms other than H it is C–C at 3.19 Å.", "No moments survive from a start with parallel spins.", "The band gap is indirect, from Γ to the zone-boundary point k = (0, 0.5, 0.5). The least direct gap lies at Γ. Here k is in the reciprocal axes of the conventional cell.", "In our tests on crystals of molecules, so narrow a gap in r²SCAN+rVV10 was typically 25 to 40% narrower than HSE06's, which may itself be too narrow."]}, "run_times": {"relaxation_and_ground_state": ["The learned potential PET-MAD, first guess at the structure, which DFT may not use (70 atoms): 49 s on 4 vCPUs (Intel Xeon).", "r²SCAN+rVV10 single point, 2 runs (70 atoms, 12 k-points, spin-polarised): 19 to 20 s each on 16 vCPUs (Intel Xeon).", "r²SCAN+rVV10 relaxation, 4 runs (70 atoms): from 15 s (36 k-points, 3 steps) to 1.7 min (36 k-points, 15 steps) on 16 vCPUs, summing to 3.6 min.", "r²SCAN+rVV10 single point with band energies, 2 runs (70 atoms, 36 k-points): 22 s (bands at 14 k-points) and 84 s (bands at 136 k-points) on 16 vCPUs (Intel Xeon).", "Together these used 99 vCPU-minutes."]}}